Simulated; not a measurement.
{"material": "Fm-3m TaC(100) on Fm-3m Co(100)", "family": "joints between two conductors", "design": {"substrate": "Co Fm-3m", "film": "TaC", "fit": 1}, "method": "One abrupt interface between two stoichiometric slabs in vacuum, at 0 K, with the film strained to the substrate. Indices are on the axes of each space group's standard setting. Each crystal was relaxed beforehand in r²SCAN+rVV10 in VASP. The learned potential PET-MAD ranked its faces and endings, and with D3 chose the arrangement, and but for magnetic metals and some other magnets set the film's thinning and inner displacements and each slab's far face, which DFT holds as they are. r²SCAN+rVV10 in our DFT code (PAW, 480 eV, dipole correction) relaxed up to 6 Å on each side of the interface, and the same atoms of each slab alone, for up to three pairs of endings. The values are those of the pair with the highest work of separation less the cost of its two cuts, which is the potential's less what the bare slabs gain in DFT.", "check_against_measurements": {"summary": "The works were compared with published values for 30 pairs. The 6 pairs of solid elements, whose values rest on estimated surface energies, were 0.27 J/m² off (root mean square), but the 24 of a metal on a carbide, nitride or boride, mostly measured as liquid drops and then raised by 28% (the median by which the solid metals' calculated surface energies exceed their liquids' measured surface tensions), were 1.3 J/m² too high on average, and their differences hardly beat predicting none (1.15 against 1.26 J/m²). The work functions of 41 faces, nearly all of elements, were 0.31 eV off, and 0.11 eV too low on average. Works between other compounds, and the distance, are unchecked. About a fifth of the library was added after this comparison: most of its magnets, ordered alloys and semimetals, every crystal of over 24 atoms, and those with Pr, Nd or a noble gas.", "properties": {"work of separation": {"bar": "missed, with an error in a change of 1.18 J/m², against a bar of 0.45 and 1.44 for predicting no change", "least_change_taken_as_resolved": "1.45 J/m²"}, "contact potential": {"bar": "missed, with an error in a change of 0.41 eV, against a bar of 0.30 and 0.82 for predicting no change", "least_change_taken_as_resolved": "0.45 eV"}}}, "warnings": ["Nothing tests how far the two crystals would react in time, or whether this interface could be grown. Other faces, endings or oxygen contents can give very different values."], "substrate": {"formula": "Co", "space_group": "Fm-3m", "lattice_lengths_A": [3.502, 3.502, 3.502], "face": "(100)", "cells_in_the_ending": 1, "outer_planes_before_relaxing": "Co, Co at 1.8 Å", "bare_work_function_eV": 4.42}, "film": {"formula": "TaC", "space_group": "Fm-3m", "lattice_lengths_A": [4.455, 4.455, 4.455], "face": "(100)", "cells_in_the_ending": 1, "outer_planes_before_relaxing": "TaC, TaC at 2.2 Å", "on_the_relaxed_bare_face": "each element's outermost atom lies at a depth of 0.0 Å for C and 0.2 Å for Ta", "note": "The lattice lengths are the unstrained crystal's, and the bare levels the strained film's.", "bare_work_function_eV": 3.56}, "fit": "5 cells of TaC(100) on 8 of Co(100), with [031] along [001], in 49.1 Å² and 116 atoms; the film is strained by −0.6% and −0.6% in the plane and +0.4% along its normal", "values": {"work_of_separation_J_per_m2": 2.93, "shortest_distance_across_A": 2.0, "contact_potential_eV": -0.86}, "standard_errors": {}, "definitions": {"work_of_separation_J_per_m2": "The energy to part the interface into two relaxed slabs, with the film still strained.", "shortest_distance_across_A": "The shortest distance between an atom of the substrate and one of the film.", "contact_potential_eV": "The film's work function less the substrate's, on the bare faces that join."}, "search": ["the learned potential PET-MAD, with D3's dispersion, relaxed 32 placings, and has a work of separation of 3.66 J/m² for this one", "TaC ends, before relaxing and in one cell of its face, in TaC, TaC at 2.2 Å", "the potential has no spin, and was given Ni in place of Co", "in the search, ferromagnetic Co kept its bulk's structure throughout"], "other_endings": [], "bonding": "shortest distance across 2.00 Å (C–Co, the film's atom first); contacts within 1.17 times their covalent radii and 0.7 Å of both atoms' shortest: C–Co 12.2 per nm² at 2.00–2.27 Å, Ta–Co 18.3 per nm² at 2.53–2.89 Å", "structure": {"cell_A": [[4.953, 4.953, 0.0], [-4.953, 4.953, 0.0], [0.0, 0.0, 38.4]], "symbols": "Co Co Co Co Co Co Co Co Co Co Co Co Co Co Co Co Co Co Co Co Co Co Co Co Co Co Co Co Co Co Co Co Co Co Co Co Co Co Co Co Co Co Co Co Co Co Co Co Co Co Co Co Co Co Co Co Ta C Ta C Ta C Ta C Ta C Ta C Ta C Ta C Ta C Ta C Ta C Ta C Ta C Ta C Ta C Ta C Ta C Ta C Ta C Ta C Ta C Ta C Ta C Ta C Ta C Ta C Ta C Ta C Ta C Ta C", "substrate_atoms": 56, "positions_from_the_learned_potential_A": [[-2.48, 2.48, 7.31], [-1.24, 3.71, 9.06], [-2.48, 2.48, 10.81], [-1.24, 3.71, 12.56], [-2.48, 2.48, 14.32], [-1.24, 3.71, 16.07], [-2.48, 2.48, 17.82], [-2.48, 4.95, 7.31], [-1.24, 6.19, 9.06], [-2.48, 4.95, 10.81], [-1.24, 6.19, 12.56], [-2.48, 4.95, 14.32], [-1.24, 6.19, 16.07], [-2.48, 4.95, 17.82], [0.0, 0.0, 7.31], [1.24, 1.24, 9.06], [0.0, 0.0, 10.81], [1.24, 1.24, 12.56], [0.0, 0.0, 14.32], [1.24, 1.24, 16.07], [0.0, 0.0, 17.82], [0.0, 2.48, 7.31], [1.24, 3.71, 9.06], [0.0, 2.48, 10.81], [1.24, 3.71, 12.56], [0.0, 2.48, 14.32], [1.24, 3.71, 16.07], [0.0, 2.48, 17.82], [0.0, 4.95, 7.31], [1.24, 6.19, 9.06], [0.0, 4.95, 10.81], [1.24, 6.19, 12.56], [0.0, 4.95, 14.32], [1.24, 6.19, 16.07], [0.0, 4.95, 17.82], [0.0, 7.43, 7.31], [-3.71, 3.71, 9.06], [0.0, 7.43, 10.81], [-3.71, 3.71, 12.56], [0.0, 7.43, 14.32], [-3.71, 3.71, 16.07], [0.0, 7.43, 17.82], [2.48, 2.48, 7.31], [3.71, 3.71, 9.06], [2.48, 2.48, 10.81], [3.71, 3.71, 12.56], [2.48, 2.48, 14.32], [3.71, 3.71, 16.07], [2.48, 2.48, 17.82], [2.48, 4.95, 7.31], [-1.24, 1.24, 9.06], [2.48, 4.95, 10.81], [-1.24, 1.24, 12.56], [2.48, 4.95, 14.32], [-1.24, 1.24, 16.07], [2.48, 4.95, 17.82], [-3.83, 4.91, 30.86], [-1.85, 5.9, 31.09], [0.13, 1.94, 28.72], [-3.84, 4.91, 28.8], [-3.84, 4.91, 26.55], [-0.87, 8.87, 26.55], [0.13, 1.94, 24.34], [-3.84, 4.91, 24.31], [-3.84, 4.91, 22.11], [0.12, 1.94, 22.13], [0.12, 1.88, 20.0], [-3.84, 4.92, 19.68], [-0.86, 3.92, 30.86], [1.12, 4.91, 31.09], [-1.86, 5.9, 28.72], [-0.86, 3.92, 28.8], [-0.87, 3.92, 26.55], [-2.85, 2.93, 26.55], [-1.86, 5.9, 24.33], [-0.87, 3.92, 24.31], [-0.86, 3.92, 22.1], [-1.85, 5.9, 22.09], [-1.79, 5.92, 19.94], [-0.81, 3.92, 19.69], [0.13, 6.89, 30.86], [-2.84, 2.93, 31.09], [-0.86, 8.87, 28.72], [0.13, 6.89, 28.8], [0.12, 6.89, 26.55], [-1.86, 5.9, 26.55], [-0.87, 8.87, 24.33], [0.12, 6.89, 24.32], [0.13, 6.9, 22.11], [-0.87, 8.87, 22.07], [-0.91, 8.86, 19.9], [0.14, 6.92, 19.8], [3.1, 5.9, 30.86], [0.13, 1.94, 31.09], [-2.85, 2.93, 28.72], [3.1, 5.9, 28.8], [3.1, 5.9, 26.55], [1.12, 4.91, 26.55], [-2.84, 2.93, 24.34], [3.1, 5.9, 24.31], [3.09, 5.9, 22.09], [-2.84, 2.94, 22.12], [-2.86, 3.0, 19.99], [3.05, 5.91, 19.7], [2.11, 2.93, 30.86], [-0.86, 8.87, 31.09], [1.12, 4.91, 28.72], [2.11, 2.93, 28.8], [2.11, 2.93, 26.55], [0.12, 1.94, 26.55], [1.12, 4.91, 24.34], [2.11, 2.93, 24.32], [2.11, 2.92, 22.11], [1.12, 4.91, 22.12], [1.14, 4.9, 19.98], [2.11, 2.9, 19.8]], "relaxed_positions_A": [[-2.48, 2.48, 7.31], [-1.24, 3.71, 9.06], [-2.48, 2.48, 10.81], [-1.24, 3.71, 12.56], [-2.5, 2.47, 14.32], [-1.3, 3.77, 15.97], [-2.39, 2.43, 17.58], [-2.48, 4.95, 7.31], [-1.24, 6.19, 9.06], [-2.48, 4.95, 10.81], [-1.24, 6.19, 12.56], [-2.49, 4.97, 14.31], [-1.26, 6.21, 16.18], [-2.55, 4.85, 17.86], [0.0, 0.0, 7.31], [1.24, 1.24, 9.06], [0.0, 0.0, 10.81], [1.24, 1.24, 12.56], [0.01, -0.02, 14.31], [1.28, 1.24, 16.07], [0.07, 0.09, 17.85], [0.0, 2.48, 7.31], [1.24, 3.71, 9.06], [0.0, 2.48, 10.81], [1.24, 3.71, 12.56], [0.02, 2.48, 14.32], [1.27, 3.75, 16.07], [-0.06, 2.52, 17.55], [0.0, 4.95, 7.31], [1.24, 6.19, 9.06], [0.0, 4.95, 10.81], [1.24, 6.19, 12.56], [-0.0, 4.97, 14.32], [1.21, 6.17, 16.08], [-0.08, 4.86, 17.81], [0.0, 7.43, 7.31], [-3.71, 3.71, 9.06], [0.0, 7.43, 10.81], [-3.71, 3.71, 12.56], [-0.02, 7.42, 14.35], [-3.76, 3.71, 16.08], [0.09, 7.35, 17.98], [2.48, 2.48, 7.31], [3.71, 3.71, 9.06], [2.48, 2.48, 10.81], [3.71, 3.71, 12.56], [2.49, 2.48, 14.35], [3.73, 3.69, 16.19], [2.37, 2.56, 17.98], [2.48, 4.95, 7.31], [-1.24, 1.24, 9.06], [2.48, 4.95, 10.81], [-1.24, 1.24, 12.56], [2.48, 4.94, 14.32], [-1.19, 1.17, 15.98], [2.53, 5.05, 17.84], [-3.77, 4.96, 30.92], [-1.79, 5.95, 31.15], [0.19, 1.98, 28.78], [-3.77, 4.95, 28.86], [-3.77, 4.95, 26.61], [-0.8, 8.92, 26.61], [0.19, 1.98, 24.38], [-3.77, 4.95, 24.38], [-3.77, 4.96, 22.16], [0.19, 1.98, 22.16], [0.19, 1.96, 20.0], [-3.77, 4.96, 19.72], [-0.8, 3.97, 30.92], [1.18, 4.96, 31.15], [-1.79, 5.94, 28.78], [-0.8, 3.96, 28.86], [-0.8, 3.96, 26.61], [-2.78, 2.97, 26.61], [-1.79, 5.95, 24.38], [-0.8, 3.96, 24.38], [-0.8, 3.95, 22.16], [-1.79, 5.94, 22.17], [-1.74, 5.95, 20.03], [-0.75, 3.97, 19.78], [0.19, 6.94, 30.92], [-2.78, 2.97, 31.15], [-0.8, 8.92, 28.78], [0.19, 6.93, 28.86], [0.19, 6.93, 26.61], [-1.79, 5.94, 26.61], [-0.8, 8.92, 24.38], [0.19, 6.94, 24.4], [0.2, 6.94, 22.18], [-0.8, 8.92, 22.16], [-0.85, 8.92, 20.02], [0.19, 6.97, 19.94], [3.17, 5.95, 30.92], [0.19, 1.98, 31.15], [-2.78, 2.97, 28.78], [3.16, 5.94, 28.86], [3.16, 5.94, 26.61], [1.18, 4.95, 26.61], [-2.78, 2.97, 24.38], [3.16, 5.94, 24.38], [3.16, 5.96, 22.16], [-2.78, 2.97, 22.16], [-2.8, 3.0, 20.02], [3.11, 5.94, 19.8], [2.18, 2.98, 30.92], [-0.8, 8.92, 31.15], [1.18, 4.95, 28.78], [2.17, 2.97, 28.86], [2.17, 2.97, 26.61], [0.19, 1.98, 26.61], [1.18, 4.95, 24.39], [2.17, 2.97, 24.4], [2.16, 2.96, 22.18], [1.18, 4.95, 22.18], [1.18, 4.95, 20.05], [2.18, 2.94, 19.94]], "largest_force_eV_per_A": 0.067}, "run_times": ["structure search with the learned potential PET-MAD and D3 (116 atoms): 127 s on 16 vCPUs (AMD EPYC).", "r²SCAN+rVV10 relaxation of a slab in our DFT code, 3 runs (56 to 116 atoms): 57 to 1,118 s each on 16 vCPUs (Intel Xeon).", "r²SCAN+rVV10 single point of a slab in our DFT code (116 atoms): 718 s on 60 vCPUs (Intel Xeon).", "r²SCAN+rVV10 single point of a slab in our DFT code, 2 runs (56 to 60 atoms): 134 to 206 s each on 16 vCPUs (AMD EPYC, Intel Xeon)."]}